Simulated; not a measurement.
{"formula": "Cu3PSe4", "space_group": "I-42m", "property": "lattice thermal conductivity", "of": {"temperature_K": 600}, "method": {"name": "the phonons' Boltzmann equation with three-phonon, four-phonon and isotope scattering, and wave-like tunnelling between branches, on forces from r²SCAN", "program": "The DFT code, phono3py 4.13 and FourPhonon 1.3, with our own scripts for the force constants", "known_error": "In our tests near 300 K, some in PBEsol, crystals that were too anharmonic for this method or had imaginary modes came out at 0.3 to 4 times the measured value."}, "notes": ["The crystal is taken as perfectly ordered, and any mixing of its elements on one kind of site, as in a solid solution, would usually lower the conductivity, and greatly if their masses differ widely.", "An element's sites are numbered in the order in which the structure lists them.", "Wavevectors q are in the reciprocal axes of the conventional cell.", "The remaining notes are on the crystal's structure and ground state.", "r²SCAN puts Cu's and Ag's filled d levels too high, so such a compound's gap is typically 0.6 to 1.1 eV too narrow, and can close."], "caution": "Some of these results are doubtful; see the notes after them.", "structure": {"cell": {"a": 5.497, "c": 10.826}, "sites": [["Cu", "2a", 0, 0, 0], ["Cu", "4d", 0, 0.5, 0.25], ["P", "2b", 0, 0, 0.5], ["Se", "8i", 0.239, 0.239, 0.3767]], "relaxed_in": "r²SCAN", "starting_structure": "a calculated one from the Open Quantum Materials Database"}, "values": {"conductivity_W_per_m_K": null}, "ground_state": {"method": "r²SCAN", "program": "dft", "energy_above_hull_meV_per_atom": 0, "magnetic_order": "none"}, "notes_on_the_results": {"notes": ["The conductivity isn't settled, since in displacements as large as thermal motion's at 600 K the cubic forces are 33.9% of the harmonic ones, and we trust force constants of the lattice at rest only up to 30%. The fitted force constants give no imaginary phonon.", "Its phonons' widths are on average 9.2% of their frequencies, where we trust this perturbation theory only up to 8%. The solution itself came to 1.51 W/(m K), as a mean over directions. That and the figures below may be far off, and count as no values. In our tests, crystals that were too anharmonic mostly came out at 0.4 to 0.9 times their measured conductivities, but CuI at 4 times. The force constants were fitted to the forces in 140 randomly displaced supercells, without the long-range forces of Born charges, for which the crystal's gap in r²SCAN is too narrow.", "By direction, the solution came to 1.53 W/(m K) in the plane of a and b, and 1.48 along c.", "The heat capacity is 1.99 MJ/(m³ K). In displacements as large as classical thermal motion's, the cubic forces are 34% of the harmonic ones. The strongest bonds set that figure, which says little of a loosely held atom. Over all the modes, most of which carry little heat, the phonons' widths are on average 9.2% of their frequencies. Four-phonon collisions make 28% of the scattering of those that carry the heat.", "Half of the heat is carried by phonons below 28 cm⁻¹, and nine tenths below 73, in a spectrum that reaches 360 and whose widest gap runs from 226 to 332. Half is carried by free paths of over 42 nm, in modes that hold 0.26% of the heat capacity. Half is carried by phonons that are faster than 2.4 km/s, and half by those that live longer than 17 ps. These medians follow whichever modes still carry the heat, so more scattering can raise them.", "By frequency, 20% of the heat is carried below 20 cm⁻¹, and from there, in steps of 10 cm⁻¹, the shares are 34, 17, 10, 4, 3, 4, 2 and 1%, with 5% above 100. By branch, counted from the lowest at each wavevector, the first 6 carry 32, 28, 26, 0, 3 and 5%, and the other 18 together 7%.", "These are the 8 modes with the largest shares of the heat on this mesh of 1,210 wavevectors, each with its number of equivalent wavevectors, its frequency, speed and lifetime, and their joint share: branch 3 at q = (1/11, 0, 0), ×4, 23 cm⁻¹, 4.2 km/s, 57 ps, 10.9%; branch 3 at q = (0, 0, 1/5), ×2, 26 cm⁻¹, 4.1 km/s, 48 ps, 5.2%; branch 2 at q = (1/11, 0, 0), ×4, 15 cm⁻¹, 2.7 km/s, 62 ps, 4.8%; branch 3 at q = (1/11, 0, 1/5), ×8, 38 cm⁻¹, 4.3 km/s, 11 ps, 4.0%; branch 1 at q = (1/11, 0, 1/5), ×8, 15 cm⁻¹, 1.8 km/s, 61 ps, 3.9%; branch 2 at q = (1/11, 0, 1/5), ×8, 22 cm⁻¹, 2.5 km/s, 23 ps, 2.9%; branch 1 at q = (1/11, 0, 0), ×4, 15 cm⁻¹, 2.5 km/s, 39 ps, 2.8%; branch 2 at q = (1/11, 1/11, 0), ×4, 21 cm⁻¹, 2.6 km/s, 41 ps, 2.7%. The modes nearest Γ also stand for the longer waves that the mesh misses, so their shares, and those of the lowest frequencies, depend on the mesh. The four-phonon rates are sampled at random, so the lifetime and share of a mode that is scattered mostly that way can be far off.", "It would be 39% higher without four-phonon scattering, the same with one isotope of each element, and the same by relaxation times, which treat every collision as resisting the flow. Tunnelling between modes gives 11% of it, or 0.17 W/(m K), which is left out of the shares of the heat above. Our own correction for the longest sound waves, which phono3py's mesh samples poorly, gives 17% of the conductivity. In grains of 100 nm, whose walls scatter every phonon, it is 1.01 W/(m K), or 67% as much. Of the heat in those grains, tunnelling aside, half is carried below 38 cm⁻¹ and nine tenths below 86, and the lowest three branches carry 78%. With the bulk crystal's tunnelling, the conductivity within such a grain is 1.03 W/(m K) along a, 1.03 along b and 0.95 along c. Tunnelling isn't calculated again for the mean values without four-phonon scattering, with one isotope of each element and in grains, but is held at 0.17 W/(m K).", "By the fitted force constants, the lowest optical mode at Γ is 55 cm⁻¹, moving the atoms mostly perpendicular to c, with 61% of its kinetic energy on Cu (32% on Cu1 and 29% on Cu2) and 39% on Se; and the lowest mode of the waves that double the cell, at q = (1/2, 1/2, 0), is 47 cm⁻¹, moving the atoms mostly perpendicular to c, with 55% of its kinetic energy on Cu (55% on Cu2) and 45% on Se.", "At 600 K its phonons are strongly damped. Heat then also shifts their frequencies, which is left out, and can change the value by a third or more.", "A separate calculation of its harmonic spectrum, by frozen waves, found no imaginary mode at its own wavevectors."]}, "run_times": {"this_property": ["Drawing of randomly displaced supercells: 1 s on 4 vCPUs (AMD EPYC).", "r²SCAN single point, 144 runs: from 15 s (24 atoms, 32 k-points) to 77 s (40 atoms, 72 k-points) on 16 vCPUs, summing to 77 min.", "phono3py and FourPhonon, phonon Boltzmann transport with three-phonon scattering and randomly sampled four-phonon processes, after a fit of force constants to given forces (8 atoms, 1,210 three-phonon q-points): 3.5 min on 16 vCPUs (AMD EPYC).", "Together these used 22 vCPU-hours."]}}